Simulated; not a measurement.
{"material": "amorphous SiO₂/largely crystalline HfO₂ with an oxide layer of 75% Ca and 25% La", "family": "dipole layers between amorphous silica and largely crystalline hafnia", "design": {"dopant": "La", "codopant": "Ca", "share": 75}, "added_cations_1e14_per_cm2": {"Ca": 5.44, "La": 1.81}, "method": "Learned potentials made this structure. NEP89 quenched the two films, and PET-MAD relaxed them, and then, with every mass set to 25 u, melted the middle of the stack at 5000 K, held it at 3200 K for 4.5 ps, cooled it to 1400 K in 9 ps and then to 100 K, and relaxed it. r²SCAN at 500 eV (PAW, Γ point, dipole correction) then relaxed it for up to 12 steps, towards 0.12 eV/Å. Atoms tagged 0 stayed where the potentials put them, and those tagged 2 moved as one body. The undoped stacks' and crystalline oxides' values were calculated beforehand in the DFT code, with the same PAW files. A threshold shift is the vacuum step of a blank, which is the same stack with a layer of HfO₂, less this stack's.", "check_against_measurements": "This method missed its check: for six elements, differences between mean shifts were 0.32 V off, where 0.25 was allowed and predicting no change gives 0.44. That supports a large change's direction, and not its size. The other quantities are unchecked. No measured shift was compared for Ca.", "limits": "There is no silicon channel, gate metal or fixed charge, and the layer was put at the interface by hand. The potentials have no explicit long-range electrostatics. PET-MAD's energies favour large dipoles more than r²SCAN's do, so it probably exaggerates differences between layers. The slab's free faces can set its gap. The melt's height is fixed by an assumed volume for each oxide, which the added thickness mostly repeats.", "note": "This is one small glass. Its step scatters from glass to glass by 0.6 to 1.2 V, depending on the layer, so only the mean of many is a prediction. A state's shares are as the DFT code divides it among the atoms, and another division would give other shares.", "zero_of_the_shifts": "The blank only adds HfO₂ to HfO₂, which should shift nothing, yet its vacuum step lies 0.26 ± 0.05 V from that of the stack with no layer, for an unknown cause. So the zero of these shifts is unsure by about that much, and those from the blank were mostly more negative than the measured ones.", "threshold_shift_of_all_cells_V": {"mean": -0.811, "standard_error": 0.077, "cells": 128, "mean_from_the_stack_with_no_layer": -0.547}, "r2SCAN": {"vacuum_step_hafnia_less_silica_eV": 0.052, "slab_gap_eV": 3.886, "highest_filled_state_shares": {"O": 0.93, "Si": 0.0, "Hf": 0.05, "Ca": 0.01, "La": 0.01}, "lowest_empty_state_shares": {"O": 0.67, "Si": 0.29, "Hf": 0.01, "Ca": 0.03, "La": 0.0}, "threshold_shift_V": -1.729, "largest_force_left_eV_per_angstrom": 0.062, "dopants": {"Ca": {"effective_coordination_number": 5.0, "oxygen_bond_angstrom": 2.373, "share_of_its_oxygens_on_Si": 0.48, "share_of_its_oxygens_on_Hf": 0.62}, "La": {"effective_coordination_number": 6.12, "oxygen_bond_angstrom": 2.448, "share_of_its_oxygens_on_Si": 0.62, "share_of_its_oxygens_on_Hf": 0.54}}, "Si_O_Si_bridges": 42, "oxygens_on_one_Si": 12, "O_O_bonds": 0}, "structure_from_the_learned_potentials": {"cell_angstrom": [10.5, 10.5, 29.0], "elements": "O O O O Si O O Si Si Si O O Si O O O O Si Si O O O O O Si Si O Si O O O O O Si Si Si O Si Si Si Si O O O O O O Si O O O O O O O O O O Si Si Si O O Si O O Si O O O Si O O O Hf O O Hf O O O Hf O O Hf O Hf Hf O O O O Hf Hf Hf O O O Hf Hf O O O O O O O Hf Hf Hf Hf O O Hf Hf O O O O Hf O O Hf Hf O Hf O Hf O O O Hf O O O O O O Hf O O O O O O Ca O O Ca O O Ca La Ca O O Ca O O La Ca", "tags": "01001011111001110110111010011010100000000111001001101010000100000110111021211212122221222112111221122222221111111222111112112112121212122222121111111111111111111", "positions_angstrom": [[6.782, 2.084, 7.662], [4.192, 10.275, 10.437], [2.41, 1.189, 8.46], [6.141, 0.869, 5.423], [2.173, 5.827, 13.49], [6.708, 7.78, 6.691], [7.735, 7.813, 11.343], [9.874, 0.945, 12.033], [9.732, 5.326, 9.812], [4.53, 9.668, 11.953], [1.761, 3.853, 10.931], [4.824, 8.987, 5.543], [7.979, 6.825, 7.109], [3.533, 2.885, 12.719], [4.849, 6.034, 10.046], [3.195, 6.012, 12.163], [10.348, 5.186, 8.344], [2.786, 0.299, 9.82], [8.458, 7.22, 10.074], [9.706, 1.882, 8.065], [0.294, 10.409, 12.797], [9.788, 4.15, 10.899], [8.072, 5.567, 9.861], [5.014, 4.557, 7.859], [6.778, 1.185, 11.772], [10.426, 5.354, 6.729], [1.465, 5.712, 6.277], [0.495, 3.838, 11.939], [2.053, 9.386, 9.536], [2.702, 5.34, 8.555], [10.048, 6.817, 10.397], [10.083, 3.88, 6.172], [6.447, 2.67, 12.27], [9.359, 0.531, 8.899], [7.016, 2.098, 6.049], [4.957, 0.007, 6.151], [5.346, 5.989, 5.601], [6.513, 0.741, 8.519], [1.21, 9.049, 8.183], [5.143, 7.518, 6.211], [9.977, 2.309, 6.518], [4.851, 8.086, 11.696], [8.279, 0.875, 12.318], [0.83, 4.949, 13.056], [9.336, 6.486, 6.234], [7.905, 10.429, 8.538], [2.422, 1.417, 10.946], [2.366, 6.455, 7.428], [0.948, 1.643, 6.183], [5.911, 10.447, 12.32], [6.483, 1.308, 10.084], [7.331, 5.355, 7.298], [1.782, 7.286, 14.021], [8.602, 1.874, 5.709], [4.151, 3.542, 10.11], [1.222, 7.476, 7.973], [6.362, 3.542, 5.649], [3.753, 7.246, 7.074], [2.174, 0.802, 6.863], [4.627, 6.516, 11.624], [5.979, 4.816, 6.579], [10.334, 9.829, 8.458], [5.356, 10.391, 7.748], [4.13, 4.898, 9.176], [1.809, 9.721, 6.835], [3.054, 5.088, 14.622], [3.048, 2.923, 11.218], [3.577, 0.885, 6.043], [9.812, 0.901, 10.395], [3.474, 9.797, 13.138], [5.015, 1.022, 16.494], [8.545, 7.534, 8.429], [7.595, 5.568, 21.751], [9.652, 4.168, 19.721], [2.343, 6.687, 22.048], [1.997, 6.81, 19.774], [8.666, 9.409, 18.815], [9.345, 1.436, 22.049], [9.163, 1.56, 20.028], [7.592, 8.094, 21.559], [7.587, 4.676, 17.819], [4.093, 4.103, 23.148], [4.085, 2.847, 21.565], [5.843, 8.06, 23.51], [2.342, 1.438, 22.049], [8.252, 2.014, 17.862], [5.845, 6.686, 22.042], [4.092, 9.352, 23.146], [2.346, 5.253, 23.577], [1.667, 9.203, 16.174], [9.437, 3.612, 15.868], [0.59, 8.094, 21.561], [7.338, 0.397, 18.851], [2.262, 0.219, 17.184], [5.536, 5.5, 18.024], [5.846, 5.252, 23.571], [0.591, 2.844, 21.566], [6.026, 1.573, 19.877], [4.278, 2.837, 19.449], [5.844, 1.436, 22.047], [9.344, 2.808, 23.519], [2.341, 8.06, 23.517], [5.843, 0.0, 23.574], [2.344, 0.002, 23.575], [4.093, 0.321, 21.755], [7.593, 2.844, 21.563], [5.804, 6.787, 19.892], [8.634, 5.354, 16.272], [7.581, 7.755, 19.275], [0.517, 2.48, 19.475], [4.188, 8.279, 19.331], [4.316, 7.254, 17.666], [10.224, 6.183, 17.257], [0.593, 9.349, 23.146], [7.594, 9.348, 23.144], [9.344, 10.499, 23.576], [5.999, 9.279, 19.259], [0.483, 0.918, 18.134], [9.394, 6.901, 19.879], [9.904, 1.738, 16.447], [1.165, 3.889, 18.249], [7.594, 0.319, 21.757], [7.854, 3.351, 19.396], [7.286, 7.11, 13.434], [9.342, 8.057, 23.514], [0.421, 5.683, 19.012], [3.766, 4.477, 18.546], [7.595, 4.102, 23.144], [8.747, 7.784, 14.522], [9.342, 5.251, 23.573], [9.254, 0.15, 15.634], [0.594, 4.1, 23.15], [2.402, 1.892, 19.957], [5.842, 2.811, 23.515], [7.268, 7.147, 17.429], [0.594, 0.317, 21.756], [0.595, 5.566, 21.757], [2.342, 2.811, 23.521], [9.345, 6.685, 22.044], [4.085, 8.096, 21.561], [1.488, 1.677, 15.847], [4.092, 5.57, 21.756], [5.962, 8.052, 14.475], [7.49, 5.423, 14.543], [5.856, 5.726, 12.343], [6.582, 4.083, 10.651], [0.1, 2.388, 12.541], [5.957, 4.059, 19.559], [2.216, 1.104, 13.598], [6.384, 0.35, 17.057], [5.091, 2.019, 15.274], [0.139, 8.911, 14.48], [3.668, 8.066, 15.286], [0.477, 9.036, 19.509], [4.03, 10.268, 16.14], [5.132, 4.766, 16.293], [2.831, 3.855, 16.559], [4.047, 1.736, 17.677], [2.718, 9.57, 18.876], [5.392, 3.977, 14.165], [7.54, 9.079, 15.937]]}, "structure_after_r2SCAN": {"cell_angstrom": [10.5, 10.5, 29.0], "elements": "O O O O Si O O Si Si Si O O Si O O O O Si Si O O O O O Si Si O Si O O O O O Si Si Si O Si Si Si Si O O O O O O Si O O O O O O O O O O Si Si Si O O Si O O Si O O O Si O O O Hf O O Hf O O O Hf O O Hf O Hf Hf O O O O Hf Hf Hf O O O Hf Hf O O O O O O O Hf Hf Hf Hf O O Hf Hf O O O O Hf O O Hf Hf O Hf O Hf O O O Hf O O O O O O Hf O O O O O O Ca O O Ca O O Ca La Ca O O Ca O O La Ca", "tags": "01001011111001110110111010011010100000000111001001101010000100000110111021211212122221222112111221122222221111111222111112112112121212122222121111111111111111111", "positions_angstrom": [[6.782, 2.084, 7.662], [4.24, 10.304, 10.336], [2.41, 1.189, 8.46], [6.141, 0.869, 5.423], [2.079, 5.962, 13.253], [6.708, 7.78, 6.691], [7.742, 7.864, 11.308], [9.854, 0.951, 12.011], [9.704, 5.315, 9.799], [4.545, 9.682, 11.854], [1.661, 3.785, 10.778], [4.824, 8.987, 5.543], [7.979, 6.825, 7.109], [3.365, 2.989, 12.68], [4.867, 6.092, 9.922], [3.101, 6.1, 11.912], [10.348, 5.186, 8.344], [2.795, 0.293, 9.803], [8.466, 7.233, 10.065], [9.706, 1.882, 8.065], [0.283, 10.394, 12.712], [9.704, 4.102, 10.841], [8.05, 5.595, 9.845], [5.014, 4.557, 7.859], [6.765, 1.205, 11.747], [10.426, 5.354, 6.729], [1.465, 5.712, 6.277], [0.445, 3.809, 11.852], [2.063, 9.38, 9.529], [2.702, 5.34, 8.555], [10.042, 6.796, 10.399], [10.083, 3.88, 6.172], [6.408, 2.691, 12.202], [9.359, 0.531, 8.899], [7.016, 2.098, 6.049], [4.957, 0.007, 6.151], [5.346, 5.989, 5.601], [6.513, 0.741, 8.519], [1.21, 9.049, 8.183], [5.143, 7.518, 6.211], [9.977, 2.309, 6.518], [4.883, 8.118, 11.554], [8.26, 0.898, 12.289], [0.793, 4.991, 12.878], [9.336, 6.486, 6.234], [7.905, 10.429, 8.538], [2.436, 1.391, 10.94], [2.366, 6.455, 7.428], [0.948, 1.643, 6.183], [5.911, 10.453, 12.266], [6.486, 1.335, 10.061], [7.331, 5.355, 7.298], [1.612, 7.413, 13.712], [8.602, 1.874, 5.709], [4.128, 3.558, 10.113], [1.222, 7.476, 7.973], [6.362, 3.542, 5.649], [3.753, 7.246, 7.074], [2.174, 0.802, 6.863], [4.583, 6.564, 11.482], [5.979, 4.816, 6.579], [10.334, 9.829, 8.458], [5.356, 10.391, 7.748], [4.13, 4.898, 9.176], [1.809, 9.721, 6.835], [2.994, 5.353, 14.426], [2.974, 2.934, 11.162], [3.577, 0.885, 6.043], [9.801, 0.934, 10.377], [3.436, 9.786, 12.973], [4.864, 1.06, 16.196], [8.545, 7.534, 8.429], [7.407, 5.67, 21.402], [9.471, 4.248, 19.408], [2.155, 6.789, 21.698], [1.823, 6.914, 19.451], [8.479, 9.472, 18.386], [9.157, 1.538, 21.7], [8.938, 1.626, 19.668], [7.405, 8.196, 21.21], [7.46, 4.794, 17.491], [3.905, 4.206, 22.798], [3.897, 2.949, 21.215], [5.656, 8.162, 23.161], [2.155, 1.541, 21.7], [8.095, 2.122, 17.493], [5.657, 6.788, 21.693], [3.905, 9.455, 22.796], [2.158, 5.355, 23.228], [1.487, 9.313, 15.982], [9.373, 3.78, 15.582], [0.402, 8.196, 21.212], [7.209, 0.514, 18.573], [2.104, 0.349, 16.965], [5.392, 5.592, 17.738], [5.659, 5.354, 23.222], [0.404, 2.947, 21.217], [5.852, 1.689, 19.528], [4.099, 2.944, 19.118], [5.657, 1.538, 21.698], [9.156, 2.911, 23.17], [2.153, 8.163, 23.168], [5.656, 0.102, 23.225], [2.157, 0.104, 23.226], [3.905, 0.424, 21.406], [7.405, 2.946, 21.214], [5.617, 6.887, 19.564], [8.55, 5.53, 15.974], [7.405, 7.862, 18.978], [0.323, 2.564, 19.141], [4.041, 8.394, 19.029], [4.158, 7.355, 17.358], [10.149, 6.347, 16.988], [0.406, 9.451, 22.797], [7.406, 9.451, 22.795], [9.157, 10.601, 23.227], [5.842, 9.39, 18.98], [0.275, 1.0, 17.814], [9.216, 6.999, 19.545], [9.737, 1.853, 16.122], [0.978, 3.975, 17.938], [7.406, 0.421, 21.408], [7.678, 3.461, 19.04], [7.176, 7.104, 13.325], [9.155, 8.159, 23.164], [0.27, 5.762, 18.729], [3.559, 4.596, 18.284], [7.408, 4.204, 22.795], [8.641, 7.591, 14.562], [9.155, 5.354, 23.224], [9.106, 0.25, 15.305], [0.406, 4.203, 22.801], [2.218, 1.983, 19.586], [5.655, 2.914, 23.166], [7.062, 7.21, 17.156], [0.406, 0.42, 21.407], [0.408, 5.668, 21.408], [2.155, 2.913, 23.172], [9.158, 6.787, 21.695], [3.897, 8.198, 21.212], [1.368, 1.809, 15.61], [3.905, 5.672, 21.407], [5.864, 8.085, 14.318], [7.309, 5.383, 14.315], [5.775, 5.748, 12.209], [6.598, 4.062, 10.581], [0.063, 2.392, 12.518], [5.785, 4.166, 19.224], [2.225, 1.08, 13.55], [6.232, 0.424, 16.785], [4.968, 1.938, 14.893], [-0.021, 8.897, 14.36], [3.512, 8.105, 15.09], [0.308, 9.035, 19.099], [3.846, 10.32, 15.892], [4.936, 4.698, 16.099], [2.61, 3.982, 16.285], [3.904, 1.842, 17.335], [2.567, 9.682, 18.622], [5.278, 4.003, 14.015], [7.424, 9.155, 15.788]]}, "run_times": ["melt and quench of 2 cells with the learned potential PET-MAD, 64 runs (161 atoms): 1,942 to 5,912 s each on 4 vCPUs (AMD EPYC, Intel Xeon).", "r²SCAN relaxation, 128 runs (161 atoms): 113 to 760 s each on 16 vCPUs (AMD EPYC, Intel Xeon).", "HSE06 single point, 4 runs (161 atoms): 579 to 783 s each on 16 vCPUs (AMD EPYC, Intel Xeon)."]}